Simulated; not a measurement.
{"formula": "Ba3Pa2O5N2", "space_group": "I4/mmm", "property": "effective masses", "method": {"name": "r²SCAN without spin–orbit coupling or phonons, as the bare bands' conductivity masses, averaged over each edge's carriers at 300 K", "program": "The DFT code and BoltzTraP2 26.3.1"}, "notes": ["A carrier's mass is the harmonic mean over directions.", "The distance to the next band is the least at one k-point, among the states within 0.1 eV of the edge.", "A density-of-states mass gives the effective density of states at 300 K, and can lie under the conductivity mass where a band isn't parabolic.", "In reality an actinide's 5f bands are much changed by spin–orbit coupling and by correlation, which are left out, so the figures for any edge that is made of them are only a rough guide.", "Coordinates of k are in the reciprocal axes of the conventional cell.", "The remaining notes are on the crystal's structure and ground state.", "Few compounds of Pa have been made, so a missing competing phase is likelier than usual.", "Where empty 5f levels set the gap, that in r²SCAN can be far narrower than a hybrid functional's, and we haven't tested it against measurement.", "With spin–orbit coupling a gap in r²SCAN is usually too narrow, so it needn't be nearer the real one than the gap without."], "caution": "Some of these results are doubtful; see the notes after them.", "structure": {"cell": {"a": 4.458, "c": 22.428}, "sites": [["Ba", "2a", 0, 0, 0], ["Ba", "4e", 0, 0, 0.1909], ["Pa", "4e", 0, 0, 0.4006], ["O", "2b", 0, 0, 0.5], ["O", "8g", 0, 0.5, 0.0905], ["N", "4e", 0, 0, 0.3087]], "relaxed_in": "r²SCAN", "starting_structure": "a calculated one from the Alexandria database"}, "values": {"electron_mass_mₑ": 4.9, "electron_masses_by_direction_mₑ": {"in the ab plane": 3.5, "along c": 33}, "electron_density_of_states_mass_mₑ": 5.3, "effective_density_of_conduction_states_at_300_K_per_cm3": 3.1e+20, "conduction_bottom_at": "Γ", "distance_to_the_next_conduction_band_eV": 0.0, "hole_mass_mₑ": 4.3, "hole_masses_by_direction_mₑ": {"in the ab plane": 4.4, "along c": 4.1}, "hole_density_of_states_mass_mₑ": 3.2, "effective_density_of_valence_states_at_300_K_per_cm3": 1.4e+20, "valence_top_at": "zone-boundary point k = (0, 0, 1)", "distance_to_the_next_valence_band_eV": 0.27}, "ground_state": {"method": "r²SCAN", "program": "dft", "energy_above_hull_meV_per_atom": 56, "magnetic_order": "none"}, "notes_on_the_results": {"notes": ["The conduction band comes within 0.02 eV of its bottom at the zone-boundary point k = (0, 0, 1) too."], "on_the_method": {"known_error": "We have no test on bands as narrow as its electrons' and holes', whose masses depend strongly on the functional, and whose real carriers often hop as small polarons."}}, "run_times": {"this_property": ["r²SCAN single point with band energies, 4 runs (12 atoms, 49 k-points): from 13 s (bands at 30 k-points) to 32 s (bands at 75 k-points) on 4 vCPUs (Intel Xeon), summing to 85 s.", "r²SCAN single point with band energies, 2 runs (12 atoms, 49 k-points, bands at 320 k-points): 22 to 24 s each on 16 vCPUs (Intel Xeon).", "BoltzTraP2, band interpolation and Boltzmann transport (12 atoms, 12 bands, 168 irreducible k-points): 10 s on 4 vCPUs (Intel Xeon).", "Together these used 19 vCPU-minutes."]}}